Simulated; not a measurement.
{"formula": "Tl2Y2Te3S", "space_group": "P3m1", "property": "refractive index and optical absorption", "method": {"name": "r²SCAN+rVV10 by independent particles, moved to HSE06's gap, without excitons, local fields, phonons or spin–orbit coupling", "program": "dft", "known_error": "In our tests on 54 crystals with direct gaps over 1.2 eV, it missed the refractive index measured below the gap by 3% on average, while Abbe numbers were about a quarter too high, and absorption near the edge was often only half the measured."}, "notes": ["If p, d or f levels of Tl and Te form a band edge, spin–orbit coupling mixes them, which can brighten a weak or forbidden transition, though not one that parity forbids, and can shrink the spread between polarisations.", "The onsets share the error of HSE06's gap. In our tests on 56 compounds of Tl, Pb or Bi, HSE06 without spin–orbit coupling missed the measured gap by 0.5 eV on average, and was usually too wide.", "The remaining notes are on the crystal's structure and ground state.", "Without spin–orbit coupling, a narrow gap in r²SCAN+rVV10 of a compound of Sb, Te, Hg or Tl can be too wide as well as too narrow.", "With spin–orbit coupling a gap in r²SCAN+rVV10 is usually too narrow, so it needn't be nearer the real one than the gap without."], "caution": "Some of these results are doubtful; see the notes after them.", "values": {"refractive_index_at_long_wavelengths": 2.9, "electronic_permittivity": 8.39, "refractive_index_at_589_nm": 3.28, "refractive_index_at_589_nm_by_polarisation": {"across c": 3.24, "along c": 3.37}, "birefringence_at_long_wavelengths": 0.118, "birefringence_at_589_nm": 0.126, "abbe_number": null, "onset_of_direct_absorption_at_1_per_μm_eV": 2.69, "onset_above_band_gap_eV": 1.4, "onset_of_direct_absorption_at_10_per_μm_eV": 2.89, "direct_absorption_at_589_nm_per_μm": 0, "efficiency_of_an_ideal_solar_cell_0.5_μm_thick_by_direct_absorption_percent": 4.0}, "structure": {"cell": {"a": 4.281, "c": 16.047}, "sites": [["Tl", "1a", 0, 0, 0], ["Tl", "1b", "1/3", "2/3", 0.4799], ["Y", "1c", "2/3", "1/3", 0.2209], ["Y", "1c", "2/3", "1/3", 0.7428], ["Te", "1a", 0, 0, 0.3366], ["Te", "1a", 0, 0, 0.6317], ["Te", "1b", "1/3", "2/3", 0.8567], ["S", "1b", "1/3", "2/3", 0.1401]], "relaxed_in": "r²SCAN+rVV10", "starting_structure": "a calculated one from the Open Quantum Materials Database"}, "ground_state": {"method": "r²SCAN+rVV10", "program": "dft", "energy_above_hull_meV_per_atom": 40, "magnetic_order": "none"}, "notes_on_the_results": {"notes": ["Every transition is moved up by 0.38 eV, which makes the least direct gap 2.40 eV, as in HSE06. The band gap in HSE06 is 1.29 eV, and without phonons nothing is absorbed between the two.", "The transition across r²SCAN+rVV10's least direct gap, at Γ, is forbidden or nearly so: its Kane energy 2|p|²/m is under 0.01 eV. The first transition at that point whose mean Kane energy is 1 eV or more lies 0.12 eV higher.", "Some polarisation reaches 1 per μm at 2.56 eV, and at 2.79 eV all of them do, a spread of 0.22 eV. By axis, it is first reached at 2.79 eV across c and 2.56 eV along c.", "Up to 9 eV, the mean ε₂, smoothed by 0.1 eV, has peaks of 12 at 3.3 eV and 16 at 4.9 eV.", "The mean index rises by 0.4613 from 656 to 486 nm, for an Abbe number of 5.0, which doesn't count, since the crystal absorbs at or near those wavelengths.", "Sunlight (AM1.5G) offers 36.1 mA/cm² above the band gap of 1.29 eV, of which a film 500 nm thick on a mirror, with no reflection at its front, absorbs 4.7 by direct transitions. With only the radiative loss of a perfect absorber with that gap, a film's efficiency would be 4.0%. With so indirect a gap a real film also absorbs with a phonon's help, as silicon does, and could be far more efficient.", "Spin–orbit coupling, which is left out, narrows the least direct gap by 0.21 eV, and may move the onsets by as much. A solar cell's efficiency could be far from this one."]}, "run_times": {"this_property": ["HSE06 single point with band energies (8 atoms, 98 k-points, bands at 4 k-points): 73 s on 16 vCPUs (Intel Xeon).", "r²SCAN+rVV10 single point with independent-particle optics (8 atoms, 98 k-points, 106 bands, k·p interpolation between the k-points): 78 s on 4 vCPUs (Intel Xeon).", "r²SCAN+rVV10 single point with independent-particle optics (8 atoms, 98 k-points, 1 k-point for the optics, 27 empty bands): 48 s on 4 vCPUs (Intel Xeon).", "Together these used 28 vCPU-minutes."]}}